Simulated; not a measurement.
{"formula": "Ti2AlC", "space_group": "P6_3/mmc", "property": "the optical frequencies, with the atoms that move in each", "method": {"name": "lattice dynamics at Γ, starting from the crystal as relaxed in HSEsol", "program": "our DFT code", "run_in": "HSEsol", "as_run": ["Our DFT code calculated the vibrations at Γ from displacements in HSEsol, for the relaxed crystal. No second code here has checked a metal's vibrations in a hybrid."], "in_general": "The harmonic frequencies at the zone centre of the primitive cell are calculated in the ground state's own method and magnetic order, for a metal or an insulator. They leave out the longitudinal shift, anharmonicity and the rest of the zone, so they can't show that a crystal is stable. Against 15 or more crystals' measurements, r²SCAN's and HSE06's highest frequency was typically 2 or 3% off, more if soft. Our DFT code gives the force constants, or VASP the forces on displaced atoms, from which our own scripts take them. The scripts impose the crystal's symmetry and the acoustic sum rule, and find the modes."}, "caution": "Some of these results are doubtful; see the notes after them.", "values": {"lowest_optical_vibration_at_Γ_in_cm⁻¹": 103, "highest_vibration_at_Γ_without_the_longitudinal_shift_in_cm⁻¹": 686}, "structure": {"cell": {"a": 3.025, "c": 13.597}, "sites": [["Ti", "4f", "1/3", "2/3", 0.583], ["Al", "2c", "1/3", "2/3", 0.25], ["C", "2a", 0, 0, 0]], "relaxed_in": "HSEsol", "starting_structure": "a calculated one from the Materials Project"}, "notes_on_the_results": {"notes": ["Our DFT code calculated the vibrations at Γ from displacements in HSEsol, for the relaxed crystal. No second code here has checked a metal's vibrations in a hybrid.", "Optical vibrations at Γ in cm⁻¹, each with the element that has the largest share of its kinetic energy: 103 (×2, 89% Ti), 156 (90% Ti), 156 (×2, 95% Al), 185 (×2, 80% Al), 266 (82% Al), 286 (×2, 95% Ti), 287 (×2, 100% Ti), 326 (80% Al), 387 (100% Ti), 421 (82% Ti), 632 (90% C), 641 (90% C), 686 (×2, 89% C), 686 (×2, 89% C).", "Each element's frequency in cm⁻¹, if one of its atoms moved in every primitive cell, all in step, with the other atoms held, as a root mean square over sites and directions: Ti 287, Al 218 and C 634. That leaves out the forces between an atom and its own copies, the nearest 3.0 Å away, so an atom that moved alone could be far faster. The root mean square of all the frequencies at Γ, with the three acoustic ones as zero, is 392 cm⁻¹."]}, "run_times": {"this_calculation": ["Our DFT code, HSEsol finite-difference Γ-point phonons with their ground state (8 atoms, 1,024 k-points): 17 min on 32 vCPUs (Intel Xeon).", "Our DFT code, r²SCAN single point with band energies (8 atoms, 507 k-points, bands at 174 k-points): 6 s on 4 vCPUs (AMD EPYC).", "Together these used 9.0 vCPU-hours."]}}